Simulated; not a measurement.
{"material": "R-3c Ni₃C(01-12) on Pnma GeSe(100)", "family": "metals on semiconductors and insulators", "design": {"substrate": "GeSe", "film": "Ni3C", "fit": 1}, "method": "One abrupt interface between two stoichiometric slabs in vacuum, at 0 K, with the film strained to the substrate. Indices are on the axes of each space group's standard setting. Each crystal was relaxed beforehand in r²SCAN+rVV10 in VASP. The learned potential PET-MAD ranked its faces and endings, and with D3 chose the arrangement, and but for magnetic metals and some other magnets set the film's thinning and inner displacements and each slab's far face, which DFT holds as they are. r²SCAN+rVV10 in our DFT code (PAW, 480 eV, dipole correction) relaxed up to 6 Å on each side of the interface, and the same atoms of each slab alone, for up to three pairs of endings. The values are those of the pair with the highest work of separation less the cost of its two cuts, which is the potential's less what the bare slabs gain in DFT. Band edges are those of the unstrained bulk crystals in HSE06, plus any spin–orbit shift from r²SCAN in VASP, lined up by the atoms' potentials in each slab's middle, and followed to the interface along any field there.", "check_against_measurements": {"summary": "The barriers were compared with published measurements on 249 pairs, whatever face was measured and with a pair's two barriers related by its measured gap, and were 0.45 eV off for electrons and 0.53 for holes (root mean square), with the largest misses on wide gaps. Their differences between two substrates under one metal beat predicting none, though for electrons only narrowly without the gaps of over 5 eV, but those between two metals on one substrate didn't: they were 0.44 eV off against 0.38, though 70% of those measured at 0.2 eV or more had the right sign. The works were compared with those of 62 pairs, mostly from liquid drops on ceramics or glass and then raised by 28% (the median by which the solid metals' calculated surface energies exceed their liquids' measured surface tensions), and were 0.76 J/m² too high on average, most of all on nitrides, SiC and diamond, and their differences were worse than predicting none (1.04 against 0.54 J/m²). The dipole is unchecked. Where two metals' barriers were calculated to differ by 0.65 eV or more, the measured difference was typically a third of that, so a ranking of metals is the calculation's, and may not hold in real contacts. The 25 electron barriers that were calculated at 0.6 eV or less, with 1.5 eV or more for holes, were 0.5 eV too low on average. About a fifth of the library was added after this comparison: most of its magnets, ordered alloys and semimetals, every crystal of over 24 atoms, and those with Pr, Nd or a noble gas. Eleven electron barriers with those metals, seven of them Cr's, were then 0.77 eV off, or 0.43 without Cr on BN, which was 2.2 eV too low. Three more were stopped unfinished.", "properties": {"electron barrier": {"bar": "missed, with an error in a change of substrate of 0.63 eV, against a bar of 0.40 and 1.31 for predicting no change", "least_change_taken_as_resolved": "0.65 eV"}, "hole barrier": {"bar": "missed, with an error in a change of substrate of 0.80 eV, against a bar of 0.40 and 1.71 for predicting no change", "least_change_taken_as_resolved": "0.8 eV"}}, "failed": {"a barrier's change between two metals on one substrate": "an error of 0.44 eV, against a bar of 0.40 and 0.38 for predicting no change", "work of separation": "an error in a change of 1.04 J/m², against a bar of 0.45 and 0.54 for predicting no change"}}, "known_limit": "Against measurements of liquid metals on crystals with a gap, this method's works of separation did worse than predicting no change. They are those of ideal, clean faces, and can be many times the measured ones, above all on diamond, SiC and nitrides.", "warnings": ["Nothing tests how far the two crystals would react in time, or whether this interface could be grown. Other faces, endings or oxygen contents can give very different values."], "caution": "Some of these results are doubtful; see the notes after them.", "substrate": {"formula": "GeSe", "space_group": "Pnma", "lattice_lengths_A": [10.904, 3.785, 4.571], "face": "(100)", "cells_in_the_ending": 1, "outer_planes_before_relaxing": "GeSe, GeSe at 2.6 Å", "on_the_relaxed_bare_face": "each element's outermost atom lies at a depth of 0.0 Å for Ge and 0.2 Å for Se", "hse06_gap_eV": 1.33, "r2scan_rvv10_gap_without_spin_orbit_coupling_eV": 1.04, "spin_orbit_coupling_included": true, "bare_ionisation_energy_eV": 4.96, "bare_electron_affinity_eV": 3.63}, "film": {"formula": "Ni3C", "space_group": "R-3c", "lattice_lengths_A": [4.548, 4.548, 12.779], "face": "(01-12)", "cells_in_the_ending": 1, "outer_planes_before_relaxing": "Ni₂, Ni₂ at 1.1 Å, C₂ at 1.7 Å, Ni₂ at 2.3 Å", "on_the_relaxed_bare_face": "each element's outermost atom lies at a depth of 0.0 Å for Ni and 1.5 Å for C", "note": "The lattice lengths are the unstrained crystal's, and the bare levels the strained film's.", "bare_work_function_eV": 4.58}, "fit": "3 cells of Ni₃C(01-12) on 4 of GeSe(100), with [2-1-10] along [001], in 69.2 Å² and 176 atoms; the film is strained by +0.9% and +0.5% in the plane and −0.3% along its normal", "values": {"electron_barrier_eV": 0.61, "hole_barrier_eV": 0.72, "work_of_separation_J_per_m2": 2.46, "shortest_distance_across_A": 2.27, "interface_dipole_eV": 0.34}, "standard_errors": {}, "definitions": {"electron_barrier_eV": "The substrate's conduction edge less the Fermi level.", "hole_barrier_eV": "The Fermi level less the substrate's valence edge.", "work_of_separation_J_per_m2": "The energy to part the interface into two relaxed slabs, with the film still strained.", "shortest_distance_across_A": "The shortest distance between an atom of the substrate and one of the film.", "interface_dipole_eV": "How far joining raises the film's levels against the substrate's, from where a common vacuum level puts them."}, "search": ["the learned potential PET-MAD, with D3's dispersion, relaxed 32 placings of 2 pairs of endings, and has a work of separation of 2.56 J/m² for this one", "GeSe ends, before relaxing and in one cell of its face, in GeSe, GeSe at 2.6 Å", "Ni₃C ends, before relaxing and in one cell of its face, in Ni₂, Ni₂ at 1.1 Å, C₂ at 1.7 Å, Ni₂ at 2.3 Å"], "other_endings": ["in the same DFT with Ni₃C ending in Ni₂, C₂ at 0.6 Å, Ni₂ at 1.2 Å, Ni₂ at 2.3 Å, which ranks 1.37 J/m² behind: electron barrier 0.69 eV, hole barrier 0.64 eV, dipole +0.60 eV and work of separation 1.08 J/m², with a bare work function of 4.92 eV for Ni₃C and Ni–Ge nearest across (its joined cell's furthest atom, of Se, moved 0.32 Å)"], "bonding": "shortest distance across 2.27 Å (Ni–Ge, the film's atom first); contacts within 1.17 times their covalent radii and 0.7 Å of both atoms' shortest: Ni–Ge 18.8 per nm² at 2.27–2.66 Å, Ni–Se 8.7 per nm² at 2.28–2.36 Å", "structure": {"cell_A": [[0.0, 4.571, 0.0], [-15.142, 0.0, 0.0], [0.0, 0.0, 51.2]], "symbols": "Ge Se Se Ge Ge Se Se Ge Ge Se Se Ge Ge Se Se Ge Ge Se Se Ge Ge Se Se Ge Ge Se Se Ge Ge Se Se Ge Ge Se Se Ge Ge Se Se Ge Ge Se Se Ge Ge Se Se Ge Ge Se Se Ge Ge Se Se Ge Ge Se Se Ge Ge Se Se Ge Ge Se Se Ge Ge Se Se Ge Ge Se Se Ge Ge Se Se Ge Ni Ni C C Ni Ni Ni Ni Ni Ni C C Ni Ni Ni Ni Ni Ni C C Ni Ni Ni Ni Ni Ni C C Ni Ni Ni Ni Ni Ni C C Ni Ni Ni Ni Ni Ni C C Ni Ni Ni Ni Ni Ni C C Ni Ni Ni Ni Ni Ni C C Ni Ni Ni Ni Ni Ni C C Ni Ni Ni Ni Ni Ni C C Ni Ni Ni Ni Ni Ni C C Ni Ni Ni Ni Ni Ni C C Ni Ni Ni Ni", "substrate_atoms": 80, "positions_from_the_learned_potential_A": [[-8.52, 2.82, 6.53], [-10.41, 4.54, 6.74], [-8.52, 2.26, 9.0], [-10.41, 0.55, 9.21], [-8.52, 4.04, 12.04], [-10.41, 2.34, 12.31], [-8.52, 0.05, 14.54], [-10.41, 1.75, 14.81], [-8.52, 2.82, 17.49], [-10.41, 4.52, 17.76], [-8.52, 2.23, 19.99], [-10.41, 0.53, 20.26], [-8.52, 4.04, 22.95], [-10.41, 2.34, 23.21], [-8.52, 0.05, 25.44], [-10.41, 1.75, 25.71], [-8.52, 2.89, 28.41], [-10.35, 4.54, 28.96], [-8.29, 2.24, 30.94], [-10.6, 0.22, 31.54], [-4.74, 2.82, 6.53], [-6.63, 4.54, 6.74], [-4.73, 2.26, 9.0], [-6.63, 0.55, 9.21], [-4.73, 4.04, 12.04], [-6.62, 2.34, 12.31], [-4.73, 0.05, 14.54], [-6.62, 1.75, 14.81], [-4.73, 2.82, 17.49], [-6.62, 4.52, 17.76], [-4.73, 2.23, 19.99], [-6.62, 0.53, 20.26], [-4.73, 4.04, 22.95], [-6.62, 2.34, 23.21], [-4.73, 0.05, 25.44], [-6.62, 1.75, 25.71], [-4.71, 2.97, 28.11], [-6.63, 4.54, 28.68], [-4.74, 2.07, 30.68], [-6.55, 0.47, 31.22], [-0.95, 2.82, 6.53], [-2.84, 4.54, 6.74], [-0.95, 2.26, 9.0], [-2.84, 0.55, 9.21], [-0.95, 4.04, 12.04], [-2.84, 2.34, 12.31], [-0.95, 0.05, 14.54], [-2.84, 1.75, 14.81], [-0.95, 2.82, 17.49], [-2.84, 4.52, 17.76], [-0.95, 2.23, 19.99], [-2.84, 0.53, 20.26], [-0.95, 4.04, 22.95], [-2.84, 2.34, 23.21], [-0.95, 0.05, 25.44], [-2.84, 1.75, 25.71], [-0.89, 2.95, 28.37], [-2.83, 4.56, 28.66], [-1.18, 2.25, 30.84], [-2.89, 0.51, 31.25], [-12.31, 2.82, 6.53], [-14.2, 4.54, 6.74], [-12.3, 2.26, 9.0], [-14.2, 0.55, 9.21], [-12.3, 4.04, 12.04], [-14.2, 2.34, 12.31], [-12.3, 0.05, 14.54], [-14.2, 1.75, 14.81], [-12.3, 2.82, 17.49], [-14.2, 4.52, 17.76], [-12.3, 2.23, 19.99], [-14.2, 0.53, 20.26], [-12.3, 4.04, 22.95], [-14.2, 2.34, 23.21], [-12.3, 0.05, 25.44], [-14.2, 1.75, 25.71], [-12.31, 2.96, 28.48], [-14.22, 4.54, 29.09], [-12.3, 2.04, 30.88], [-14.17, 0.06, 31.81], [-9.83, 1.15, 44.67], [-7.31, 0.32, 44.67], [-5.66, 4.13, 44.38], [-8.18, 1.91, 44.38], [-6.58, 2.63, 43.83], [-9.1, 3.41, 43.83], [-8.42, 1.11, 42.64], [-5.89, 0.36, 42.64], [-7.75, 3.42, 41.58], [-5.23, 2.62, 41.58], [-8.66, 1.89, 40.99], [-6.14, 4.16, 40.99], [-9.57, 0.34, 40.41], [-7.04, 1.13, 40.41], [-6.38, 3.37, 39.33], [-8.9, 2.68, 39.33], [-5.69, 1.13, 38.24], [-8.22, 0.35, 38.24], [-6.6, 4.17, 37.67], [-9.12, 1.88, 37.67], [-7.5, 2.63, 37.1], [-4.98, 3.42, 37.11], [-9.36, 1.09, 36.01], [-6.83, 0.4, 36.01], [-8.67, 3.41, 34.92], [-6.14, 2.67, 34.93], [-9.59, 1.89, 34.33], [-7.07, 4.18, 34.34], [-5.52, 0.45, 33.71], [-7.95, 1.19, 33.83], [-7.25, 3.44, 32.66], [-9.9, 2.44, 32.56], [-4.79, 1.15, 44.67], [-2.26, 0.32, 44.67], [-0.61, 4.13, 44.38], [-3.14, 1.91, 44.38], [-1.53, 2.63, 43.83], [-4.05, 3.41, 43.83], [-3.37, 1.11, 42.64], [-0.84, 0.36, 42.64], [-2.71, 3.42, 41.58], [-0.18, 2.62, 41.58], [-3.61, 1.89, 40.99], [-1.09, 4.16, 40.99], [-4.52, 0.34, 40.41], [-2.0, 1.13, 40.41], [-1.34, 3.37, 39.33], [-3.85, 2.68, 39.33], [-0.64, 1.13, 38.24], [-3.17, 0.35, 38.24], [-1.56, 4.17, 37.67], [-4.08, 1.88, 37.66], [-2.46, 2.63, 37.1], [-15.09, 3.41, 37.1], [-4.32, 1.11, 35.98], [-1.81, 0.39, 36.01], [-3.61, 3.42, 34.95], [-1.12, 2.6, 34.9], [-4.54, 1.93, 34.29], [-2.01, 4.15, 34.34], [-0.35, 0.28, 33.84], [-2.96, 1.08, 33.71], [-2.12, 3.43, 32.63], [-4.62, 2.94, 32.77], [-14.88, 1.15, 44.67], [-12.36, 0.32, 44.67], [-10.71, 4.13, 44.38], [-13.23, 1.91, 44.38], [-11.62, 2.63, 43.83], [-14.15, 3.41, 43.83], [-13.46, 1.11, 42.64], [-10.94, 0.36, 42.64], [-12.8, 3.42, 41.58], [-10.28, 2.62, 41.58], [-13.71, 1.89, 40.99], [-11.18, 4.16, 40.99], [-14.62, 0.34, 40.41], [-12.09, 1.13, 40.41], [-11.43, 3.37, 39.33], [-13.94, 2.68, 39.33], [-10.74, 1.13, 38.24], [-13.27, 0.35, 38.24], [-11.65, 4.16, 37.68], [-14.17, 1.88, 37.67], [-12.55, 2.63, 37.11], [-10.03, 3.42, 37.1], [-14.42, 1.08, 36.03], [-11.89, 0.39, 36.03], [-13.72, 3.38, 34.94], [-11.2, 2.59, 34.92], [-14.64, 1.88, 34.35], [-12.11, 4.12, 34.39], [-10.46, 0.27, 33.87], [-13.01, 1.1, 33.84], [-12.3, 3.47, 32.65], [-14.78, 2.37, 32.55]], "relaxed_positions_A": [[-8.52, 2.82, 6.53], [-10.41, 4.54, 6.74], [-8.52, 2.26, 9.0], [-10.41, 0.55, 9.21], [-8.52, 4.04, 12.04], [-10.41, 2.34, 12.31], [-8.52, 0.05, 14.54], [-10.41, 1.75, 14.81], [-8.52, 2.82, 17.49], [-10.41, 4.52, 17.76], [-8.52, 2.23, 19.99], [-10.41, 0.53, 20.26], [-8.52, 4.04, 22.95], [-10.41, 2.34, 23.21], [-8.52, 0.05, 25.44], [-10.41, 1.75, 25.71], [-8.49, 2.88, 28.38], [-10.34, 4.5, 28.94], [-8.27, 2.25, 30.94], [-10.58, 0.26, 31.54], [-4.74, 2.82, 6.53], [-6.63, 4.54, 6.74], [-4.73, 2.26, 9.0], [-6.63, 0.55, 9.21], [-4.73, 4.04, 12.04], [-6.62, 2.34, 12.31], [-4.73, 0.05, 14.54], [-6.62, 1.75, 14.81], [-4.73, 2.82, 17.49], [-6.62, 4.52, 17.76], [-4.73, 2.23, 19.99], [-6.62, 0.53, 20.26], [-4.73, 4.04, 22.95], [-6.62, 2.34, 23.21], [-4.73, 0.05, 25.44], [-6.62, 1.75, 25.71], [-4.7, 2.91, 28.09], [-6.61, 4.51, 28.66], [-4.71, 2.08, 30.63], [-6.52, 0.49, 31.23], [-0.95, 2.82, 6.53], [-2.84, 4.54, 6.74], [-0.95, 2.26, 9.0], [-2.84, 0.55, 9.21], [-0.95, 4.04, 12.04], [-2.84, 2.34, 12.31], [-0.95, 0.05, 14.54], [-2.84, 1.75, 14.81], [-0.95, 2.82, 17.49], [-2.84, 4.52, 17.76], [-0.95, 2.23, 19.99], [-2.84, 0.53, 20.26], [-0.95, 4.04, 22.95], [-2.84, 2.34, 23.21], [-0.95, 0.05, 25.44], [-2.84, 1.75, 25.71], [-0.9, 2.89, 28.33], [-2.82, 4.51, 28.63], [-1.15, 2.22, 30.84], [-2.87, 0.51, 31.24], [-12.31, 2.82, 6.53], [-14.2, 4.54, 6.74], [-12.3, 2.26, 9.0], [-14.2, 0.55, 9.21], [-12.3, 4.04, 12.04], [-14.2, 2.34, 12.31], [-12.3, 0.05, 14.54], [-14.2, 1.75, 14.81], [-12.3, 2.82, 17.49], [-14.2, 4.52, 17.76], [-12.3, 2.23, 19.99], [-14.2, 0.53, 20.26], [-12.3, 4.04, 22.95], [-14.2, 2.34, 23.21], [-12.3, 0.05, 25.44], [-14.2, 1.75, 25.71], [-12.31, 2.95, 28.43], [-14.22, 4.49, 29.02], [-12.34, 2.01, 30.85], [-14.15, 0.1, 31.86], [-9.85, 1.15, 44.68], [-7.33, 0.32, 44.67], [-5.68, 4.13, 44.38], [-8.2, 1.92, 44.38], [-6.6, 2.64, 43.83], [-9.12, 3.41, 43.83], [-8.44, 1.12, 42.64], [-5.91, 0.36, 42.64], [-7.77, 3.43, 41.58], [-5.25, 2.63, 41.58], [-8.68, 1.89, 40.99], [-6.16, 4.16, 40.99], [-9.59, 0.35, 40.42], [-7.06, 1.13, 40.42], [-6.4, 3.38, 39.34], [-8.92, 2.68, 39.34], [-5.71, 1.13, 38.24], [-8.24, 0.35, 38.24], [-6.62, 4.17, 37.67], [-9.14, 1.89, 37.67], [-7.52, 2.63, 37.1], [-4.99, 3.43, 37.11], [-9.37, 1.1, 36.01], [-6.83, 0.41, 36.01], [-8.68, 3.43, 34.92], [-6.15, 2.69, 34.94], [-9.59, 1.9, 34.33], [-7.08, 4.19, 34.34], [-5.53, 0.48, 33.69], [-7.94, 1.21, 33.85], [-7.24, 3.45, 32.66], [-9.87, 2.47, 32.57], [-4.81, 1.15, 44.68], [-2.28, 0.32, 44.67], [-0.63, 4.13, 44.38], [-3.16, 1.92, 44.38], [-1.55, 2.64, 43.83], [-4.07, 3.41, 43.83], [-3.39, 1.12, 42.64], [-0.86, 0.36, 42.64], [-2.73, 3.43, 41.58], [-0.2, 2.63, 41.58], [-3.63, 1.89, 40.99], [-1.11, 4.16, 40.99], [-4.54, 0.35, 40.42], [-2.02, 1.13, 40.42], [-1.36, 3.38, 39.34], [-3.87, 2.68, 39.34], [-0.66, 1.13, 38.24], [-3.19, 0.35, 38.24], [-1.58, 4.18, 37.66], [-4.1, 1.88, 37.65], [-2.48, 2.63, 37.1], [-15.1, 3.42, 37.1], [-4.32, 1.11, 35.97], [-1.82, 0.39, 35.99], [-3.62, 3.43, 34.96], [-1.13, 2.62, 34.9], [-4.54, 1.95, 34.3], [-2.03, 4.16, 34.31], [-0.34, 0.29, 33.86], [-2.98, 1.08, 33.68], [-2.1, 3.43, 32.63], [-4.64, 2.92, 32.75], [-14.9, 1.15, 44.68], [-12.38, 0.32, 44.67], [-10.73, 4.13, 44.38], [-13.25, 1.92, 44.38], [-11.64, 2.64, 43.83], [-14.17, 3.41, 43.83], [-13.48, 1.12, 42.64], [-10.96, 0.36, 42.64], [-12.82, 3.43, 41.58], [-10.3, 2.63, 41.58], [-13.73, 1.89, 40.99], [-11.2, 4.16, 40.99], [-14.64, 0.35, 40.42], [-12.11, 1.13, 40.42], [-11.45, 3.38, 39.34], [-13.96, 2.68, 39.34], [-10.76, 1.13, 38.24], [-13.29, 0.35, 38.24], [-11.66, 4.17, 37.68], [-14.19, 1.89, 37.68], [-12.57, 2.63, 37.11], [-10.04, 3.43, 37.1], [-14.43, 1.08, 36.03], [-11.89, 0.39, 36.02], [-13.72, 3.37, 34.95], [-11.2, 2.61, 34.92], [-14.66, 1.89, 34.37], [-12.12, 4.13, 34.38], [-10.48, 0.29, 33.86], [-13.03, 1.11, 33.85], [-12.26, 3.43, 32.64], [-14.75, 2.42, 32.56]], "largest_force_eV_per_A": 0.017}, "notes_on_the_results": {"warnings": ["The calculated cell of GeSe differs in shape from its measured one by over 5%, so the fit and the strains may not be the real crystal's."]}, "run_times": ["structure search with the learned potential PET-MAD and D3 (176 atoms): 230 s on 16 vCPUs (Intel Xeon).", "r²SCAN+rVV10 potentials and edges of a bulk crystal in our DFT code (8 atoms): 7 s on 16 vCPUs (AMD EPYC).", "HSE06 band edges of a bulk crystal in our DFT code (8 atoms): 10 s on 16 vCPUs (AMD EPYC).", "r²SCAN+rVV10 relaxation of a slab in our DFT code, 5 runs (80 to 176 atoms): 112 to 1,145 s each on 16 vCPUs (AMD EPYC).", "r²SCAN+rVV10 single point of a slab in our DFT code, 2 runs (176 atoms): 324 to 450 s each on 60 vCPUs (AMD EPYC).", "r²SCAN+rVV10 single point of a slab in our DFT code, 3 runs (80 to 96 atoms): 98 to 179 s each on 16 vCPUs (AMD EPYC)."]}